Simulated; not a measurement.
{"formula": "Cu2MgSiS4", "space_group": "Pmn2_1", "property": "point defect", "of": {"defect": "Mg on Si's site"}, "method": {"name": "r²SCAN supercell at one k-point, searched from several starting structures in PBEsol, corrected for its size, and set against HSE06's band edges", "program": "VASP 6.6.1, with our DFT code for the band edges and the permittivity, and pydefect 0.10.1 for the correction", "known_error": "This sort of defect wasn't checked systematically, but donors' levels deeper than 0.1 eV were 0.4 eV from measured ones on average, and anion vacancies' 0.6 eV; formation energies were 0.5 eV off for Schottky and Frenkel pairs, nearly all in halides, and a like calculation of neutral oxygen vacancies was 0.8 eV off."}, "notes": ["Charges from +2 to −2 were calculated, in a supercell of 64 atoms whose images lie 11.7 Å apart. There, at one mean-value k-point, away from Γ, VASP relaxed 13 defect structures with PBEsol, and then, with r²SCAN, the best at each charge that the defect held. A relaxation stops, often at its first step in the second functional, once it is predicted to gain under 4 meV more in the first or 8 meV in the second, and that gain is counted. One that runs out of steps may have up to 50 meV left. The size correction (after Kumagai and Oba) uses a static permittivity of 7.8 to 8.3 by axis.", "The remaining notes are on the crystal's structure and ground state.", "r²SCAN puts Cu's and Ag's filled d levels too high, so such a compound's gap is typically 0.6 to 1.1 eV too narrow, and can close."], "caution": "Some of these results are doubtful; see the notes after them.", "structure": {"cell": {"a": 7.543, "b": 6.406, "c": 6.17}, "sites": [["Cu", "4b", 0.2479, 0.1766, 0], ["Mg", "2a", 0, 0.3439, 0.4897], ["Si", "2a", 0, 0.678, 0.9919], ["S", "2a", 0, 0.3587, 0.889], ["S", "2a", 0, 0.6953, 0.3389], ["S", "4b", 0.2284, 0.8379, 0.8691]], "relaxed_in": "r²SCAN", "starting_structure": "a measured one from the Crystallography Open Database"}, "values": {"host_band_gap_eV": 3.06, "stable_charges": [0, -1, -2], "transition_levels": [{"charges": "0/-1", "above_valence_band_eV": 0.18, "below_conduction_band_eV": 2.89, "kind": "probably a shallow acceptor"}, {"charges": "-1/-2", "above_valence_band_eV": 0.64, "below_conduction_band_eV": 2.42}], "formation_energy_with_fermi_level_at_valence_band_top_eV": {"0": 3.42, "-1": 3.6, "-2": 4.24}, "formation_energy_with_fermi_level_in_mid_gap_eV": 1.18, "growth_for_these_energies": {"favours_the_defect": "most", "chemical_potentials_from_elements_at_0_K_eV": {"Mg": -2.5, "Si": -0.88}, "in_equilibrium_with": ["solid Cu₃SiS₄ from Alexandria", "solid MgS from the Materials Project"]}, "opposite_growth": {"chemical_potentials_from_elements_at_0_K_eV": {"Mg": -2.5, "Si": -0.8}, "in_equilibrium_with": ["elemental Cu", "solid Mg₂SiS₄ from the Materials Project", "solid Cu₅Si₂S₇ (structure by analogy)"], "adds_to_formation_energy_eV": 0.08}, "unpaired_electrons": {"0": 0, "-1": 1, "-2": 0}}, "ground_state": {"method": "r²SCAN", "program": "our DFT code", "energy_above_hull_meV_per_atom": 2, "magnetic_order": "none"}, "notes_on_the_results": {"notes": ["Aligned by the mean electrostatic potential, HSE06's valence-band top lies 0.77 eV below r²SCAN's, and its conduction-band bottom 0.07 eV above r²SCAN's, whose gap is 2.22 eV with the supercell's settings. Unless it is said below, a deep level stays put while those edges move, so its depth changes by that edge's shift.", "At a charge of 0 and −1 the hole has a wide orbital made of the band's own states, so that hole's energy is counted from the valence-band top, and moves with it from r²SCAN to HSE06.", "At a charge of −2, it has 4 S at 2.37 Å, where Si had 4 S at 2.14 Å. At a charge of −1, with one unpaired electron, it has 4 S at 2.37 Å, where Si had 4 S at 2.14 Å. At a charge of 0, it has 4 S at 2.37 Å, where Si had 4 S at 2.14 Å.", "These energies put the crystal 2 meV per atom above its competing phases of other formulas, which is within the functional's error, so it is taken as level with them, which narrows the chemical potentials' range or fixes them.", "The following capture's numbers are only for information, and aren't settled, since a carrier has a wide orbital, which so small a cell confines. At a charge of −1 the defect can capture an electron from the conduction-band bottom, which frees 2.42 eV. The atoms then move, by 0.4 amu^½ Å in mass-weighted distance, and give 0.08 eV to phonons, so the emission peaks at 2.34 eV. Of that relaxation, 0.07 eV is the correction for the cell's size, mostly for the ions' polarisation beyond it. The motion and its forces are only those within the cell. They relax too little within the cell for the phonons' energy to be told from noise, but by a classical estimate the band is 0.15 eV wide at half its height at 300 K. The two states' parabolas cross 17.7 eV up, which is the classical barrier to capture without light. Any error in HSE06's gap passes into these energies.", "With the Fermi level at the valence-band top, the formation energy is 3.57 eV at a charge of +1. By these runs that charge is never stable, and in a larger cell the defect may not keep it.", "With the Fermi level less than 0.94 eV below the conduction-band bottom its energy is below zero, so it would form until it had pushed the Fermi level back.", "The level (0/−1) is probably shallow, since nearly all of its depth is the correction for the cell's size. Only the nearest neighbours are listed, so longer bonds may be left out. HSE06 often makes so wide a gap too narrow, by a few tenths of an eV or, in the widest, by over 2 eV, so levels may lie further from one edge or both than is given, and one just inside the true gap may be missed. The edges' error also passes into the formation energies of charged states, and of those with a shallow or localised carrier."]}, "run_times": {"this_property": ["Our DFT code, r²SCAN single point (16 atoms, 36 k-points): 9 s on 4 vCPUs (AMD EPYC).", "Our DFT code, HSE06 single point with band energies (16 atoms, 36 k-points, bands at 3 k-points): 84 s on 16 vCPUs (AMD EPYC).", "Our DFT code, r²SCAN single point with band energies (16 atoms, 64 k-points, bands at 4 k-points): 11 s on 4 vCPUs (AMD EPYC).", "Our DFT code, r²SCAN DFPT Γ-point phonons, permittivity and Born charges with their ground state (16 atoms, 54 k-points, further k-points of its own for the field's response): 63 s on 16 vCPUs (AMD EPYC).", "pydefect, finite-size charge corrections, 16 runs: 2 to 3 s each on 4 vCPUs (AMD EPYC), summing to 40 s.", "Its runs, timed or not, include those on the perfect crystal, and any on an element, but not those behind its hull of competing phases."]}}